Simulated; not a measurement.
{"formula": "KMnIn2Cl5", "space_group": "Cmc2_1", "property": "relaxed structure and formation energy", "method": {"name": "r²SCAN+U+rVV10 (U = 1.7 eV on Mn)", "program": "dft", "known_error": "On oxides and halides with a U in our tests, it missed measured formation enthalpies by 0.03 eV per atom and volumes by 2% on average. Its competing phases and elements may have used any of our builds. Put on one zero, their energies agreed within 0.13 meV per atom in nine of ten, but about one magnetic run in fifty ended in another state."}, "notes": ["A learned potential took the relaxation's first steps, and DFT finished it. No distortion of lower symmetry was looked for, except any that an order of spins or orbitals brings, so the crystal may be unstable against one.", "The hull is built from a list of measured and predicted phases of these elements, in the same method. Most of those were relaxed by a learned potential and then loosely by DFT, which in a few left the potential's cell as it was.", "The energies of the metals with a U, and of O₂, F₂ and Cl₂, each have a shift that is fitted to measured formation enthalpies.", "A label such as In1 counts that element's sites, in the structure's order.", "The formation energy is relative to bcc K, Mn's fitted energy, fcc In and Cl₂'s fitted energy.", "Our list of phases has no other structure of this formula, so none was compared.", "Its gap is called direct or indirect in the zone of the magnetic cell, which is twice as large as the crystal's primitive cell and folds its bands.", "In our tests on five chlorides and bromides, the gap in r²SCAN with a U was up to 1.5 eV too narrow.", "r²SCAN+U+rVV10 can choose the wrong magnetic order, or give one to a crystal that really has none."], "caution": "Some of these results are doubtful; see the notes after them.", "structure": {"cell": {"a": 4.228, "b": 17.925, "c": 13.196}, "sites": [["K", "4a", 0, 0.2214, 0], ["Mn", "4a", 0, 0.4785, 0.4404], ["In", "4a", 0, 0.1005, 0.686], ["In", "4a", 0, 0.1548, 0.2993], ["Cl", "4a", 0, 0.0482, 1.0319], ["Cl", "4a", 0, 0.2748, 0.6682], ["Cl", "4a", 0, 0.3913, 1.0115], ["Cl", "4a", 0, 0.3497, 0.3655], ["Cl", "4a", 0, 0.4698, 0.7699]], "relaxed_in": "r²SCAN+U+rVV10 (U = 1.7 eV on Mn)", "before_relaxation": {"source": "a calculated one from the Alexandria database", "space_group": "Cmc2_1", "cell": {"a": 4.206, "b": 19.605, "c": 14.01}, "sites": [["K", "4a", 0, 0.1867, 0], ["Mn", "4a", 0, 0.4665, 0.3713], ["In", "4a", 0, 0.1315, 0.6262], ["In", "4a", 0, 0.1513, 0.2978], ["Cl", "4a", 0, 0.0184, 0.9599], ["Cl", "4a", 0, 0.2796, 0.6546], ["Cl", "4a", 0, 0.3439, 0.9762], ["Cl", "4a", 0, 0.3488, 0.3414], ["Cl", "4a", 0, 0.467, 0.7361]]}}, "values": {"formation_energy_eV_per_atom": -1.426, "energy_above_hull_meV_per_atom": 65, "band_gap_eV": 2.83, "gap_is_direct": false, "least_direct_gap_eV": 2.88, "density_g_per_cm3": 3.33, "volume_Å3_per_atom": 27.78, "magnetic_order": "antiferromagnetic", "kind_of_order_is_decided_in_this_method": true, "net_moment_μB_per_formula_unit": 0.0, "dimensions_of_bonding": 3, "is_polar": true, "nearest_neighbours_Å": {"Mn–Cl": 2.43, "In–Cl": 3.01, "K–Cl": 3.04}, "neighbours": {"K": "6 Cl at 3.04 to 3.13 Å [KCl₆ octahedron, angles 70 to 117°]", "Mn": "5 Cl at 2.43 to 2.52 Å [MnCl₅ trigonal bipyramid]", "In1": "8 Cl at 3.13 to 3.35 Å", "In2": "7 Cl (4 at 3.01 to 3.10 and 3 at 3.60 to 3.61 Å) [1 more Cl at 4.01 Å]", "Cl1": "2 Mn at 2.48 Å (117° apart), 1 K at 3.13 Å and 1 In at 3.35 Å", "Cl2": "3 In (2 at 3.01 and 1 at 3.13 Å) and 2 K at 3.07 Å", "Cl3": "1 Mn at 2.52 Å, 1 K at 3.05 Å and 4 In (2 at 3.13 and 2 at 3.61 Å)", "Cl4": "1 Mn at 2.51 Å, 2 K at 3.04 Å and 3 In (2 at 3.30 and 1 at 3.60 Å)", "Cl5": "1 Mn at 2.43 Å and 4 In (2 at 3.10 and 2 at 3.34 Å)"}, "lowest_mixture_of_other_formulas": [{"formula": "KMnCl3", "space_group": "Pnma", "share_of_atoms": 0.556, "formation_energy_eV_per_atom": -1.919, "structure_is_from": "the Materials Project"}, {"formula": "In7Cl9", "space_group": "Pa-3", "share_of_atoms": 0.395, "formation_energy_eV_per_atom": -1.074, "structure_is_from": "the Materials Project"}, {"formula": "In", "share_of_atoms": 0.049}], "energy_above_that_mixture_meV_per_atom": 65}, "notes_on_the_results": {"notes": ["The crystal's relaxation moved far from the starting structure.", "Through its 5 Cl, Mn shares edges with 6 In, and corners with 2 Mn (Mn–Cl–Mn 117°) and 1 In. Through its 8 Cl, In1 shares faces with 2 In, edges with 4 Mn and 4 In, and corners with 4 In. Through its 7 Cl, In2 shares faces with 2 In, edges with 2 Mn and 4 In, and corners with 1 Mn and 4 In. That count leaves out K.", "Occupations of the d shells' natural orbitals, out of 1 for each spin, with U = 1.7 eV on Mn: Mn, majority 1.00 × 3, 0.99 × 2 and minority 0.10, 0.05 × 2, 0.03 × 2."]}, "run_times": {"relaxation_and_ground_state": ["The learned potential PET-OMat, first guess at the structure, which DFT may not use (18 atoms): 10 s on 4 vCPUs (Intel Xeon).", "r²SCAN+U+rVV10 single point, 5 runs (18 atoms, spin-polarised): from 13 s to 47 s (both of those: 24 k-points, light settings) on 4 vCPUs, summing to 3.0 min.", "r²SCAN+U+rVV10 single point, 14 runs (spin-polarised, light settings): from 9 s (36 atoms, 10 k-points) to 29 s (36 atoms, 24 k-points) on 16 vCPUs, summing to 4.3 min.", "r²SCAN+U+rVV10 relaxation, 4 runs (spin-polarised): from 17 s (18 atoms, 20 k-points, 2 steps) to 99 s (36 atoms, 48 k-points, 3 steps) on 16 vCPUs (Intel Xeon), summing to 4.0 min.", "r²SCAN+U+rVV10 single point with band energies, 2 runs (36 atoms, 48 k-points, spin-polarised): 1.7 min (bands at 22 k-points) and 3.6 min (bands at 54 k-points) on 16 vCPUs (Intel Xeon).", "Together these used 3.8 vCPU-hours."]}}